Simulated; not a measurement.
{"formula": "La2PtCuAs2O2", "space_group": "P-4m2", "property": "optical response and colour of a metal", "method": {"name": "r²SCAN", "program": "dft", "known_error": "In our tests on 21 metals, its reflectance near 633 nm missed the measured one by 4 percentage points in the median, but by 19 to 28 in copper, TiN and AuAl₂, and in an earlier test by 38 in VN."}, "notes": ["The spectrum is that of independent particles, without local fields or spin–orbit coupling. The free electrons' damping isn't calculated, but taken as 0.1 eV. The transitions between bands are smeared by 0.1 eV, and their lifetimes, which would smooth peaks and dips, are left out.", "A reflectance is a flat surface's at normal incidence, and the colour is that of its mirror reflection in daylight. They and ε are means over polarisations. The film is free-standing and has that mean ε, and the sunlight is AM1.5G. The sphere is far smaller than the wavelength, and a value for a range is a mean over photon energy. The dip is the lowest clear local minimum from 390 to 750 nm, and its place is only rough.", "r²SCAN misplaces the f levels of La, so the transitions from or to them are unreliable.", "The lowest plasmon is taken as the first energy at which ε₁ rises through zero with an ε₂ under 2, or under 5 if that zero is sharp. The strongest peak of energy loss can lie far higher.", "The remaining notes are on the crystal's structure and ground state.", "r²SCAN binds monovalent Cu in oxides too weakly against divalent Cu and the metal, by about 0.1 eV for each Cu atom in our test against measurement. So it makes Cu₂O unstable against CuO and Cu, though the real one is stable."], "values": {"unscreened_plasma_energy_of_free_electrons_eV": 3.65, "least_unscreened_plasma_energy_over_polarisations_eV": 0.54, "polarisation_of_plasmon_and_onset": "across c", "lowest_plasmon_eV": 1.7, "interband_onset_eV": null, "width_of_clear_window_above_plasmon_eV": 0.0, "reflectance_percent": {"450 nm": 36, "550 nm": 29, "633 nm": 17, "650 nm": 15}, "permittivity_at_633_nm": {"ε1": 6.1, "ε2": 0.81}, "dip_in_reflectance": {"wavelength_nm": 680, "reflectance_percent": 13}, "interband_ε2": {"0.5 eV": 18, "0.75 eV": 9.4, "1 eV": 4.1, "1.25 eV": 1.6, "1.5 eV": 1.5, "2 eV": 0.58, "3 eV": 10, "5 eV": 5.3}, "colour_CIELAB": {"L*": 59, "a*": -9, "b*": -13, "C*": 15}, "sunlight_absorbed_by_an_opaque_piece_percent": 59, "daylight_through_a_10_nm_film_percent": 67, "width_of_hyperbolic_range_eV": 1.23, "absorption_of_a_small_sphere_in_water_um2_per_um3": {"400 to 700 nm": 7.3, "700 to 1350 nm": 16}, "mean_interband_ε2_from_800_to_2500_nm": 6.2}, "structure": {"cell": {"a": 4.185, "c": 8.396}, "sites": [["La", "2g", 0, 0.5, 0.36], ["Pt", "1a", 0, 0, 0], ["Cu", "1b", 0.5, 0.5, 0], ["As", "2g", 0, 0.5, 0.8449], ["O", "1c", 0.5, 0.5, 0.5], ["O", "1d", 0, 0, 0.5]], "relaxed_in": "r²SCAN", "starting_structure": "a calculated one from the Open Quantum Materials Database"}, "ground_state": {"method": "r²SCAN", "program": "dft", "energy_above_hull_meV_per_atom": 25, "magnetic_order": "none"}, "notes_on_the_results": {"notes": ["The free electrons' plasma energy is 3.65 eV (4.5 across c and 0.5 along c). The plasmon is given for light polarised across c, where the crystal conducts best. With the transitions between bands, the lowest plasmon lies at 1.70 eV, where that polarisation's ε₁ rises through zero and ε₂, with the free electrons' part, is 1.6. By axis, the lowest plasmons are: 1.70 eV across c and none under 8 eV (a zero at 7.08 eV is too damped) along c.", "Up to 8 eV, the mean ε₂ of the transitions between bands has local peaks of 11 at 3.2 eV and 8.0 at 6.2 eV. For light polarised across c, the ε₂ of the transitions between bands is already over 1 at 0.3 eV, the lowest energy that is looked at, so no onset is given. But it falls under 1 higher up. Counting only energies below 5 eV, it stays there longest from 1.77 eV, and that stretch ends at 2.15 eV. It is over 1 at the plasmon, so no clear window, in which it would stay under 1, opens there.", "At 633 nm, by axis, ε is 3.6 + 0.84i across c and 11 + 0.74i along c. Depending on the polarisation, it reflects 10% across c and 29% along c, a contrast of 18 points by the unrounded values.", "Between 0.5 and 5 eV, a small sphere of it in water absorbs with its most prominent peak at 1.47 eV, where its cross-section for each volume is 44 μm² per μm³ and ε is −3.2 + 2.4i for the polarisation that absorbs most. The sphere's plasmon needs ε₁ near −3.5 and a small ε₂.", "From 0.3 eV, the lowest energy that is looked at, to 1.53 eV the crystal is hyperbolic: ε₁ is negative for one polarisation and positive for another, and in both larger in size than ε₂. The loss matters least at 1.16 eV, where ε is −12 + 3.7i across c and 8.6 + 0.97i along c. Its upper end is set by the negative ε₁, and just beyond it ε is −2.2 + 2.2i across c."]}, "run_times": {"this_property": ["r²SCAN single point with independent-particle optics (8 atoms, 432 k-points, 125 bands, k·p interpolation between the k-points): 91 s on 4 vCPUs (AMD EPYC)."]}}